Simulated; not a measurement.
{"formula": "Ti4GeSi7", "space_group": "P-1", "property": "electric field gradients and quadrupole couplings", "method": {"name": "r²SCAN", "program": "dft", "known_error": "In our tests on 74 crystals, 83 quadrupole couplings of various elements lay typically 10% from the measured ones, and within 25% four times in five, though small ones can be far off."}, "notes": ["The gradients are for atoms at rest. Vzz is the tensor's principal value of largest size. A coupling is the size of eQVzz/h, for the isotope's tabulated quadrupole moment Q (Stone, IAEA, INDC(NDS)-0833, 2021). A site's number counts its element's sites in the structure's order."], "caution": "Some of these results are doubtful; see the notes after them.", "values": {"sites": {"Ti1": {"Vzz_1e21_V_per_m2": -0.54, "asymmetry": 0.6, "Vzz_axis": "at 73° to its shortest bond (to Si)", "isotope": "49Ti", "quadrupole_coupling_size_MHz": 3.21, "highest_NQR_line_MHz": 0.661}, "Ti2": {"Vzz_1e21_V_per_m2": -0.63, "asymmetry": 0.48, "Vzz_axis": "at 67° to its shortest bond (to Si)", "isotope": "49Ti", "quadrupole_coupling_size_MHz": 3.77, "highest_NQR_line_MHz": 0.789}, "Ti3": {"Vzz_1e21_V_per_m2": -0.49, "asymmetry": 0.58, "Vzz_axis": "at 74° to its shortest bond (to Si)", "isotope": "49Ti", "quadrupole_coupling_size_MHz": 2.9, "highest_NQR_line_MHz": 0.6}, "Ti4": {"Vzz_1e21_V_per_m2": -0.59, "asymmetry": 0.6, "Vzz_axis": "at 66° to its shortest bond (to Si)", "isotope": "49Ti", "quadrupole_coupling_size_MHz": 3.53, "highest_NQR_line_MHz": 0.729}, "Ge": {"Vzz_1e21_V_per_m2": 11.6, "asymmetry": 0.31, "isotope": "73Ge", "quadrupole_coupling_size_MHz": 54.9, "highest_NQR_line_MHz": 9.09}, "Si1": {"Vzz_1e21_V_per_m2": -2.33, "asymmetry": 0.04}, "Si2": {"Vzz_1e21_V_per_m2": 4.73, "asymmetry": 0.28}, "Si3": {"Vzz_1e21_V_per_m2": -2.11, "asymmetry": 0.13}, "Si4": {"Vzz_1e21_V_per_m2": -2.24, "asymmetry": 0.04}, "Si5": {"Vzz_1e21_V_per_m2": 4.75, "asymmetry": 0.28}, "Si6": {"Vzz_1e21_V_per_m2": 4.09, "asymmetry": 0.23}, "Si7": {"Vzz_1e21_V_per_m2": -2.29, "asymmetry": 0.07}}}, "structure": {"cell": {"a": 7.152, "b": 7.91, "c": 7.931, "alpha": 89.77, "beta": 63.2, "gamma": 63.12}, "sites": [["Ti", "2i", 0.0044, 0.2903, 0.4467], ["Ti", "2i", 0.2472, 0.7085, 0.0511], ["Ti", "2i", 0.2579, 0.29, 0.9482], ["Ti", "2i", 0.4922, 0.7085, 0.553], ["Ge", "2i", 0.0746, 0.3806, 0.7202], ["Si", "2i", 0.062, 0.9993, 0.6249], ["Si", "2i", 0.175, 0.6223, 0.7817], ["Si", "2i", 0.1875, -0.0003, 0.8752], ["Si", "2i", 0.3129, 0.9994, 0.1247], ["Si", "2i", 0.3279, 0.3776, 0.2205], ["Si", "2i", 0.4295, 0.6127, 0.2782], ["Si", "2i", 0.4366, 0.0002, 0.3748]], "relaxed_in": "r²SCAN", "starting_structure": "an ordered model of a disordered alloy, made by putting other elements into a structure from the Materials Project or the Crystallography Open Database and relaxing it with the learned potential PET-OMat"}, "ground_state": {"method": "r²SCAN", "program": "dft", "energy_above_hull_meV_per_atom": 21, "magnetic_order": "none"}, "notes_on_the_results": {"notes": ["At Ti1, a coarser mesh of k-points changes the gradient by 6%.", "At Ti2, a coarser mesh of k-points changes the gradient by 5%.", "At Ti3, a coarser mesh of k-points changes the gradient by 7%.", "At Ti4, a coarser mesh of k-points changes the gradient by 5%.", "At Ge, Si1, Si2, Si3, Si4, Si5, Si6 and Si7, a coarser mesh of k-points may change the gradient by up to a quarter, or by 0.04 × 10²¹ V/m² where it is small."]}, "run_times": {"this_property": ["r²SCAN single point with electric field gradients, 2 runs (24 atoms): 31 s (294 k-points) and 77 s (576 k-points) on 16 vCPUs (AMD EPYC)."]}}